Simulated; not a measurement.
{"formula": "BaGd2O4", "space_group": "Pnma", "property": "infrared spectrum", "method": {"name": "PBEsol, from the harmonic vibrations at Γ and the Born charges", "program": "dft", "known_error": "In our tests of r²SCAN on 200 measured infrared and Raman lines of 41 crystals, half of the frequencies were within 1.6% and nine in ten within 7%, soft ones worst, but no intensity was compared with a measurement; none of those tests was in PBEsol."}, "notes": ["By symmetry, the optical modes are 14Ag + 7B1g + 14B2g + 7B3g, seen in Raman spectra alone; 13B1u + 6B2u + 13B3u, seen in infrared spectra alone; and 7Au, seen in neither.", "The lines are at their harmonic, transverse frequencies. Stability away from Γ wasn't calculated. Only some are described one by one, mostly the strongest. Intensities are areas, averaged over directions and for a mole of the formula as it's written. A relative one has the largest as 100, and is null where symmetry forbids the line. Brackets give the direction of the field that is absorbed. Only the main shares of the kinetic energy are given. A line with no motion named may still stretch bonds.", "The remaining notes are on the crystal's structure and ground state.", "The gap in r²SCAN is typically 20 to 30% too narrow, by our tests.", "r²SCAN can choose the wrong magnetic order, or give one to a crystal that really has none."], "values": {"infrared_active_lines": 32, "strongest_line_cm-1": 228, "its_intensity_km_per_mol": 2060, "total_intensity_km_per_mol": 6001, "highest_polar_longitudinal_frequency_cm-1": 558, "lines": [{"frequency_cm-1": 48, "symmetry": "Au", "relative_intensity": null, "raman_active": false, "kinetic_energy": "Gd 57%, Ba 37%"}, {"frequency_cm-1": 137, "symmetry": "B3u (∥ a)", "relative_intensity": 7, "raman_active": false, "kinetic_energy": "Ba 57%, Gd 26%, O 17%"}, {"frequency_cm-1": 206, "symmetry": "B3u (∥ a)", "relative_intensity": 8, "raman_active": false, "kinetic_energy": "O 70%, Gd 21%"}, {"frequency_cm-1": 228, "symmetry": "B2u (∥ b)", "relative_intensity": 100, "raman_active": false, "kinetic_energy": "O 88%", "motion": "stretches Gd–O"}, {"frequency_cm-1": 243, "symmetry": "B1u (∥ c)", "relative_intensity": 68, "raman_active": false, "kinetic_energy": "O 80%, Gd 20%"}, {"frequency_cm-1": 258, "symmetry": "B3u (∥ a)", "relative_intensity": 57, "raman_active": false, "kinetic_energy": "O 89%", "motion": "stretches Gd–O"}, {"frequency_cm-1": 354, "symmetry": "B1u (∥ c)", "relative_intensity": 19, "raman_active": false, "kinetic_energy": "O 98%", "motion": "stretches Gd–O"}, {"frequency_cm-1": 364, "symmetry": "B2u (∥ b)", "relative_intensity": 5, "raman_active": false, "kinetic_energy": "O 98%", "motion": "stretches Gd–O"}, {"frequency_cm-1": 388, "symmetry": "B3u (∥ a)", "relative_intensity": 11, "raman_active": false, "kinetic_energy": "O 98%", "motion": "stretches Gd–O"}, {"frequency_cm-1": 553, "symmetry": "Ag", "relative_intensity": null, "raman_active": true, "kinetic_energy": "O 98%", "motion": "stretches Gd–O"}], "all_absorbing_lines_cm-1": [63, 65, 69, 73, 83, 93, 117, 120, 135, 137, 161, 166, 188, 206, 228, 230, 243, 258, 258, 259, 305, 314, 329, 354, 364, 388, 429, 433, 504, 508, 543, 546], "their_relative_intensities": [0, 0, 1, 0, 0, 0, 1, 3, 3, 7, 0, 0, 0, 8, 100, 4, 68, 57, 0, 0, 0, 0, 0, 19, 5, 11, 1, 1, 0, 0, 0, 1]}, "structure": {"cell": {"a": 10.5, "b": 3.514, "c": 12.259}, "sites": [["Ba", "4c", 0.2475, 0.25, 0.1483], ["Gd", "4c", 0.076, 0.25, 0.3887], ["Gd", "4c", 0.0773, 0.25, 0.8897], ["O", "4c", 0.071, 0.25, 0.575], ["O", "4c", 0.2897, 0.25, 0.8361], ["O", "4c", 0.3816, 0.25, 0.5187], ["O", "4c", 0.4826, 0.25, 0.2829]], "relaxed_in": "r²SCAN", "starting_structure": "a calculated one from the Materials Project"}, "ground_state": {"method": "r²SCAN", "program": "dft", "energy_above_hull_meV_per_atom": 0, "magnetic_order": "antiferromagnetic"}, "notes_on_the_results": {"notes": ["Perturbation theory here doesn't take r²SCAN with spin, so the crystal was relaxed again in PBEsol. These results are for that crystal, and the structure that is given is the one from which it began. The new cell is 2.7% smaller, and its gap on the k-mesh is 3.02 eV.", "The Born charges, as means over directions and each element's atoms, are 2.74 for Ba, 3.94 for Gd and −2.66 for O.", "The remaining notes are on the crystal's structure and ground state.", "An estimate puts this formula's other structure higher. It rests on a stored DFT result in the DFT code's r²SCAN."]}, "run_times": {"this_property": ["PBEsol single point (28 atoms, 24 k-points, spin-polarised): 61 s on 4 vCPUs (Intel Xeon).", "PBEsol single point (28 atoms, 108 k-points, spin-polarised): 1.9 min on 16 vCPUs (Intel Xeon).", "PBEsol relaxation (28 atoms, 24 k-points, spin-polarised, 6 steps): 2.8 min on 16 vCPUs (Intel Xeon).", "PBEsol single point with band energies, 3 runs (28 atoms, 108 k-points, spin-polarised): from 1.7 min (bands at 8 k-points) to 2.7 min (bands at 52 k-points) on 16 vCPUs, summing to 6.5 min.", "PBEsol DFPT Γ-point phonons, permittivity and Born charges with their ground state (28 atoms, 24 k-points, 128-point k-mesh for the field's response in a reduced basis, spin-polarised): 98 min on 16 vCPUs (Intel Xeon).", "Together these used 29 vCPU-hours."]}}